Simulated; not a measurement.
{"formula": "ScSbTe3", "space_group": "Pnma", "property": "point defect", "of": {"defect": "Sb vacancy"}, "method": {"name": "HSE06 supercell at one k-point, with the atoms held where r²SCAN+rVV10 left them after a search in PBEsol, and corrected for its size", "program": "VASP 6.6.1, with our DFT code for the band gap and the permittivities, and pydefect 0.10.1 for the correction", "known_error": "This sort of defect wasn't checked systematically, but donors' levels deeper than 0.1 eV were 0.3 eV from measured ones on average, and anion vacancies' 0.5 eV."}, "notes": ["Charges from +1 to −3 were calculated, in a supercell of 60 atoms whose images lie 10.5 Å apart. There, at one mean-value k-point, away from Γ, VASP relaxed 32 defect structures with PBEsol, and then, with r²SCAN+rVV10, the best at each charge that the defect held. A relaxation stops, often at its first step in the second functional, once it is predicted to gain under 4 meV more in the first or 8 meV in the second, and that gain is counted. One that runs out of steps may have up to 50 meV left. The size correction (after Kumagai and Oba) uses a static permittivity of 19 to 35 by axis.", "At a charge of −1 or above, the vacancy's holes can bond the anions around it in many ways. So further starting structures brought those anions together, or moved one towards the empty site. The most promising new structures, if any, were also relaxed in r²SCAN+rVV10, and count where it finds them clearly lower. A still lower one isn't ruled out.", "The remaining notes are on the crystal's structure and ground state.", "Without spin–orbit coupling, a narrow gap in r²SCAN+rVV10 of a compound of Sb, Te, Hg or Tl can be too wide as well as too narrow.", "With spin–orbit coupling a gap in r²SCAN+rVV10 is usually too narrow, so it needn't be nearer the real one than the gap without."], "caution": "Some of these results are doubtful; see the notes after them.", "structure": {"cell": {"a": 10.54, "b": 4.187, "c": 14.708}, "sites": [["Sc", "4c", 0.1518, 0.25, 0.0357], ["Sb", "4c", 0.047, 0.25, 0.6447], ["Te", "4c", 0.1666, 0.25, 0.4688], ["Te", "4c", 0.2885, 0.25, 0.2102], ["Te", "4c", 0.4944, 0.25, 0.6212]], "relaxed_in": "r²SCAN+rVV10", "starting_structure": "a calculated one from the Alexandria database"}, "values": {"host_band_gap_eV": 1.15, "stable_charges": [1, -1, -3], "transition_levels": [{"charges": "+1/-1", "above_valence_band_eV": 0.28, "below_conduction_band_eV": 0.87}, {"charges": "-1/-3", "above_valence_band_eV": 0.68, "below_conduction_band_eV": 0.47}]}, "ground_state": {"method": "r²SCAN+rVV10", "program": "our DFT code", "energy_above_hull_meV_per_atom": 21, "magnetic_order": "none"}, "notes_on_the_results": {"notes": ["VASP then ran HSE06 on four of the defect's structures and on the perfect cell, with the atoms held. Those are the states that were stable in r²SCAN or might become so, and the hybrid hasn't tested any other charge. The valence-band top is the perfect cell's highest level, moved by r²SCAN's step from its k-point to the true top, and the gap of 1.2 eV is HSE06's by our DFT code. These values leave out spin–orbit coupling, which narrows the ground state's gap by 0.16 eV.", "As the Fermi level rises through the gap, the defect's charge goes from +1 to −1, then −3. (+1/−1) lies 0.28 eV above the valence-band top and 0.87 eV below the conduction-band bottom. It takes more than one electron at once (negative U), and there the charge 0 lies 0.27 eV higher by a hydrogen-like estimate. (−1/−3) lies 0.68 eV above the valence-band top and 0.47 eV below the conduction-band bottom. It takes more than one electron at once (negative U), and there the charge −2 lies at most 0.47 eV higher (as −1 with a free electron).", "Counting from the valence-band top, the study from r²SCAN+rVV10's energies, in the same gap, has (+1/−1) at 0.23 eV; (−1/−3) at 0.54 eV.", "At a charge of −3, its 6 nearest Te (at first 2.88 to 3.50 Å away) move by under 0.05 Å on average. At a charge of −1, one Te atom nearby moves 1.3 Å towards the site, and then has 1 Te at 2.81 Å, 1 Sb at 2.98 Å and 1 Sc at 3.01 Å. At a charge of +1, one Te atom nearby moves 2.4 Å, into the empty site, and then has 2 Te at 2.83 Å and 1 Sc at 3.32 Å.", "At a charge of +1 it has in effect become Te on Sb's site beside a vacancy of Te. No barrier to that change was calculated, so a plain vacancy may persist, with other levels. Only the nearest neighbours are listed, so longer bonds may be left out.", "The remaining notes are on the crystal's structure and ground state.", "The ground state's band edges weren't searched for again with spin–orbit coupling, so its gap with that may be too wide."]}, "run_times": {"this_property": ["Our DFT code, r²SCAN single point, 2 runs (20 atoms): 11 s (16 k-points) and 35 s (60 k-points) on 4 vCPUs.", "Our DFT code, r²SCAN single point with band energies, 2 runs (20 atoms, 48 k-points): 9 s (bands at 12 k-points) and 27 s (bands at 75 k-points) on 16 vCPUs (AMD EPYC).", "Our DFT code, r²SCAN single point with band energies (20 atoms, 32 k-points, bands at 4 k-points): 28 s on 4 vCPUs (Intel Xeon 6975P-C).", "Our DFT code, HSE06 single point with band energies (20 atoms, 24 k-points, bands at 5 k-points): 6.2 min on 32 vCPUs (AMD EPYC).", "Our DFT code, r²SCAN DFPT Γ-point phonons, permittivity and Born charges with their ground state (20 atoms, 48 k-points, 180-point k-mesh for the density and further k-points of its own for the field's response): 19 s on one H100 GPU.", "Our DFT code, r²SCAN DFPT Γ-point phonons with their ground state (20 atoms, 144 k-points): 6.0 min on 16 vCPUs (AMD EPYC).", "pydefect, finite-size charge corrections, 38 runs: 2 to 3 s each on 4 vCPUs, summing to 99 s.", "Its runs, timed or not, include those on the perfect crystal, and the semilocal search for the defect's structures."]}}